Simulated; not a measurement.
{"material": "TiSi on InGaAs₂(110)", "family": "semiconductors under one contact", "design": {"semiconductor": "InGaAs2", "face": "(110)", "contact": "TiSi"}, "name": "TiSi on InGaAs₂(110)", "semiconductor": "InGaAs2", "semiconductor_face": "(110)", "contact": "TiSi", "contact_structure": "FeB type", "contact_space_group": "Pnma", "spin": "none, so any magnetic order is left out", "terminating_element": null, "segregated_element": null, "method": "Periodic cells of alternating semiconductor and contact, each with two interfaces and its own orientation of the contact, which takes the strain. The learned potential PET-MAD chose each cell's endings and arrangement. Our DFT code then relaxed all but the semiconductor's middle in r²SCAN (PAW, 480 eV). A barrier joins r²SCAN's Fermi level to the bulk's HSE06 band edges through the electrostatic potential in that middle, with spin–orbit coupling in the valence edge. It and the interface energy are means of the cell's two interfaces. The interface energy is against the bulk semiconductor and the strained contact, whose strain energy is the learned potential's, at the chemical potentials given, which are in the middle of any range that is left free, and against the pure element for any added atoms. That with no reservoir has each cell at the potentials that favour it least, of those that the two crystals allow with the difference between the two mixed elements held as given. A relaxation has settled once its forces are under 0.12 eV/Å and the next step promises under 0.03 eV, or once they are under 0.35 eV/Å and two steps have gained under 0.03 eV.", "check_against_measurements": {"summary": "The calculated electron barriers were compared with 84 published values, for cleanly laid metals and a few silicides on 16 semiconductors, and their difference between two semiconductors under one contact was 0.42 eV off (root mean square), or 0.38 eV without two partly finished cases. Diamond, SiC, GaN and ZnO were then set aside, as their barriers had been 0.6 to 1.2 eV off in separate checks of changing the contact, and on the other eleven it was 0.30 eV off, against 0.58 eV for predicting none, with barriers that were 0.16 eV too low on average, and nearly 0.4 eV on ZnS, ZnTe and CdTe. The difference between two contacts on one III–V crystal was worse than predicting none, and so was that between two nitrides or other such compounds on Si or Ge. On Ge, counting a later comparison, six of the seven contacts that were calculated under 0.35 eV measure 0.49 to 0.60. The ordered alloys, InAs, GaSb, AlSb, AlP, BP, BAs, BeTe, CdSe, the polar faces of CdS, compound contacts on any of these but Si and Ge, hole barriers, interface energies and the effect of changing the face are unchecked.", "properties": {"electron barrier": {"bar": "missed, with an error in a change of 0.42 eV, against a bar of 0.40 and 1.50 for predicting no change, once two partly finished cases are counted", "least_change_taken_as_resolved": "0.45 eV"}}, "failed": {"a barrier's change between two contacts on one III–V crystal": "an error in a change of 0.22 eV, against a bar of 0.40 and 0.17 for predicting no change", "a barrier's change between two nitrides or other such compounds on Si or Ge": "an error in a change of 0.36 eV, against a bar of 0.40 and 0.26 for predicting no change"}}, "notes": ["arsenic's chemical potential is against its layers as r²SCAN relaxed them, which lie much further apart than in grey arsenic", "every interface is clean and at 0 K; the search lets the outer 3 to 4 Å of each crystal mix, which for a reactive metal can take up most or all of the contact, as that may be only 11 Å thick", "the search is short and can miss the lowest arrangement, and the barriers have no image lowering or band bending", "the k-mesh is shifted to leave out the zone's centre, so states at a band's very edge aren't sampled; a negative barrier means that the Fermi level lies in the band, and its size is rough", "VASP supplied the band edges' small steps from the k-mesh to the true extrema, and the spin–orbit shift", "the two mixed elements' chemical potentials differ as the energies of formation of InAs and GaAs do, or as nearly as the contact allows", "InGaAs₂ is an ordered crystal, which stands for the alloy with equal parts"], "caution": "Some of these results are doubtful; see the notes after them.", "electron_barrier_eV": -0.16, "hole_barrier_eV": 0.68, "hse06_band_gap_eV": 0.52, "interface_energy_J_per_m2": 0.7, "interface_energy_with_no_reservoir_J_per_m2": 1.64, "values_are": "means over the cells", "cells_without_a_result": 0, "barrier_standard_error_eV": 0.14, "barrier_standard_error_is": "from the 0.14 eV by which such a contact's cells usually scatter", "chemical_potentials_against_the_elements_eV": {"In": -0.36, "Ga": -0.49, "As": -0.36, "Ti": -0.8, "Si": -0.8}, "cells": [{"contact_face": "(100)", "contact_strains_percent": [2.3, -0.5], "area_angstrom2": 73.8, "formula": "As40Ga18In18Si32Ti41", "electron_barrier_eV": -0.16, "hole_barrier_eV": 0.68, "interface_energy_J_per_m2": 0.7, "rough_electron_barriers_at_the_semiconductors_upper_and_lower_faces_from_the_field_in_its_middle_eV": [-0.08, -0.24], "k_mesh": [4, 4, 1], "largest_force_eV_per_angstrom": 0.07, "relaxation_settled": true, "thickest_mixed_layer_angstrom": 1.6, "contact_atoms": 73, "contact_atoms_over_3.6_angstrom_from_the_semiconductors": 48, "structure_from_the_learned_potential": {"lattice_angstrom": [[4.154, 5.92, 0.0], [-8.308, 5.92, 0.0], [-0.237, -0.639, 40.96]], "species": ["Ti", "Ti", "Ti", "Ti", "Si", "Si", "Si", "Si", "Si", "Si", "Si", "Si", "Ti", "Ti", "Ti", "Ti", "Ti", "Ti", "Ti", "Ti", "As", "As", "As", "Ga", "As", "Ga", "Ga", "As", "In", "In", "As", "As", "In", "Ga", "Ga", "As", "Ga", "As", "As", "As", "In", "As", "In", "As", "In", "Ga", "As", "Ga", "As", "Ga", "As", "As", "In", "As", "In", "As", "In", "Ga", "As", "Ga", "As", "Ga", "As", "As", "In", "As", "In", "As", "In", "Ga", "As", "Ga", "As", "Ga", "As", "As", "As", "As", "In", "In", "In", "Ga", "Ga", "As", "As", "Ga", "As", "In", "Ti", "As", "As", "In", "In", "As", "As", "As", "As", "Ti", "Ti", "Ti", "Ti", "Ti", "Ti", "Ti", "Ti", "Si", "Si", "Si", "Si", "Si", "Si", "Si", "Si", "Ti", "Ti", "Ti", "Ti", "Ti", "Ti", "Ti", "Ti", "Si", "Si", "Si", "Si", "Si", "Si", "Si", "Si", "Ti", "Ti", "Ti", "Ti", "Ti", "Ti", "Ti", "Ti", "Si", "Si", "Si", "Si", "Si", "Si", "Si", "Si", "Ti", "Ti", "Ti", "Ti"], "cartesian_positions_angstrom": [[-1.77, 9.336, -16.303], [-3.836, 6.393, -16.299], [0.328, 3.401, -16.286], [2.396, 6.358, -16.273], [0.242, 7.89, -15.484], [-1.834, 4.918, -15.47], [-5.987, 7.912, -15.41], [-3.893, 10.896, -15.398], [-1.681, 2.596, -14.868], [-5.804, 5.575, -14.862], [0.38, 5.543, -14.836], [-3.754, 8.575, -14.79], [-1.796, 7.131, -14.112], [-3.839, 4.12, -14.042], [2.419, 4.187, -14.005], [0.335, 1.198, -13.92], [-4.828, 7.036, -13.102], [1.266, 7.139, -13.099], [-0.724, 4.043, -13.075], [-2.652, 10.111, -13.055], [-2.658, 5.633, -12.274], [-0.809, 8.494, -12.132], [1.648, 2.702, -12.119], [3.508, 5.447, -11.872], [-1.188, 1.937, -11.454], [-4.925, 5.218, -11.254], [0.289, 5.746, -11.201], [-4.123, 10.449, -9.573], [-2.073, 8.706, -9.552], [-6.224, 8.874, -9.458], [-4.202, 4.39, -9.094], [0.1, 4.662, -9.074], [-1.958, 3.084, -9.197], [-4.121, 11.76, -7.342], [-4.183, 5.932, -7.21], [-6.246, 7.279, -7.36], [0.009, 6.042, -7.119], [-2.129, 7.285, -7.331], [2.142, 7.263, -7.262], [-4.154, 4.557, -5.193], [-2.077, 8.88, -5.193], [-4.154, 10.478, -5.193], [-6.231, 8.88, -5.193], [0.0, 4.557, -5.193], [-2.077, 2.96, -5.193], [-4.154, 5.92, -3.116], [-2.077, 7.283, -3.116], [-8.308, 5.92, -3.116], [-6.231, 7.283, -3.116], [0.0, 5.92, -3.116], [2.077, 7.283, -3.116], [-4.154, 4.557, -1.038], [-2.077, 8.88, -1.038], [-4.154, 10.478, -1.038], [-6.231, 8.88, -1.038], [0.0, 4.557, -1.038], [-2.077, 2.96, -1.038], [-4.154, 5.92, 1.038], [-2.077, 7.283, 1.038], [-8.308, 5.92, 1.038], [-6.231, 7.283, 1.038], [0.0, 5.92, 1.038], [2.077, 7.283, 1.038], [-4.154, 4.557, 3.116], [-2.077, 8.88, 3.116], [-4.154, 10.478, 3.116], [-6.231, 8.88, 3.116], [0.0, 4.557, 3.116], [-2.077, 2.96, 3.116], [-4.154, 5.92, 5.193], [-2.077, 7.283, 5.193], [-8.308, 5.92, 5.193], [-6.231, 7.283, 5.193], [0.0, 5.92, 5.193], [2.077, 7.283, 5.193], [0.022, 4.551, 7.22], [-4.232, 10.412, 7.26], [-4.124, 4.629, 7.339], [-2.056, 8.981, 7.199], [-2.111, 3.004, 7.213], [-6.268, 8.781, 7.346], [0.0, 5.948, 9.232], [-4.245, 11.718, 9.329], [-2.034, 7.44, 9.288], [-6.217, 7.016, 9.37], [-3.993, 5.914, 9.523], [2.214, 7.457, 9.422], [-0.967, 3.813, 10.782], [1.337, 6.338, 11.618], [-4.981, 10.869, 11.651], [-3.189, 4.933, 11.695], [-1.602, 8.404, 11.697], [-6.616, 7.699, 11.8], [-6.22, 5.004, 13.066], [-4.088, 7.972, 13.092], [-1.982, 2.124, 13.157], [0.016, 4.961, 13.184], [-4.097, 3.592, 13.771], [-0.007, 0.467, 13.794], [-2.113, 6.402, 13.794], [2.248, 3.651, 13.807], [-5.12, 6.458, 14.896], [-3.072, 9.453, 14.926], [1.123, 6.48, 14.952], [-0.977, 3.52, 14.967], [-7.115, 7.912, 15.564], [-0.903, 7.9, 15.572], [-2.981, 4.936, 15.643], [-5.032, 10.875, 15.676], [-3.098, 7.248, 16.282], [-5.179, 4.286, 16.286], [1.072, 4.291, 16.31], [-1.003, 1.336, 16.314], [-5.119, 8.684, 17.12], [-7.177, 5.749, 17.122], [-3.046, 2.765, 17.123], [-0.959, 5.739, 17.123], [-4.072, 5.73, 18.117], [0.092, 2.77, 18.118], [-1.992, 8.685, 18.11], [2.161, 5.734, 18.13], [-2.07, 4.3, 18.956], [-6.222, 7.265, 18.965], [0.007, 7.261, 18.962], [-4.143, 10.222, 18.955], [-6.066, 4.932, 19.551], [-1.911, 1.976, 19.555], [-3.988, 7.896, 19.552], [0.162, 4.932, 19.555], [-4.062, 3.501, 20.404], [0.095, 0.539, 20.412], [-1.988, 6.46, 20.403], [2.174, 3.503, 20.411], [-5.103, 6.463, 21.386], [-0.945, 3.499, 21.389], [-3.024, 9.426, 21.386], [1.132, 6.46, 21.388], [-2.955, 4.938, 22.234], [-7.098, 7.897, 22.247], [-0.879, 7.896, 22.233], [-5.024, 10.853, 22.248], [-5.186, 4.307, 22.828], [-1.026, 1.338, 22.837], [-3.114, 7.271, 22.824], [1.049, 4.302, 22.838], [-3.032, 2.768, 23.659], [-7.186, 5.742, 23.691], [-0.962, 5.725, 23.663], [-5.105, 8.705, 23.706]]}, "structure_relaxed_in_r2scan": {"lattice_angstrom": [[4.154, 5.92, 0.0], [-8.308, 5.92, 0.0], [-0.209, -0.661, 40.899]], "species": ["Ti", "Ti", "Ti", "Ti", "Si", "Si", "Si", "Si", "Si", "Si", "Si", "Si", "Ti", "Ti", "Ti", "Ti", "Ti", "Ti", "Ti", "Ti", "As", "As", "As", "Ga", "As", "Ga", "Ga", "As", "In", "In", "As", "As", "In", "Ga", "Ga", "As", "Ga", "As", "As", "As", "In", "As", "In", "As", "In", "Ga", "As", "Ga", "As", "Ga", "As", "As", "In", "As", "In", "As", "In", "Ga", "As", "Ga", "As", "Ga", "As", "As", "In", "As", "In", "As", "In", "Ga", "As", "Ga", "As", "Ga", "As", "As", "As", "As", "In", "In", "In", "Ga", "Ga", "As", "As", "Ga", "As", "In", "Ti", "As", "As", "In", "In", "As", "As", "As", "As", "Ti", "Ti", "Ti", "Ti", "Ti", "Ti", "Ti", "Ti", "Si", "Si", "Si", "Si", "Si", "Si", "Si", "Si", "Ti", "Ti", "Ti", "Ti", "Ti", "Ti", "Ti", "Ti", "Si", "Si", "Si", "Si", "Si", "Si", "Si", "Si", "Ti", "Ti", "Ti", "Ti", "Ti", "Ti", "Ti", "Ti", "Si", "Si", "Si", "Si", "Si", "Si", "Si", "Si", "Ti", "Ti", "Ti", "Ti"], "cartesian_positions_angstrom": [[-1.8, 9.353, -16.286], [-3.853, 6.417, -16.284], [0.3, 3.416, -16.262], [2.367, 6.375, -16.244], [0.224, 7.909, -15.488], [-1.859, 4.933, -15.485], [-6.006, 7.93, -15.416], [-3.919, 10.903, -15.391], [-1.713, 2.628, -14.876], [-5.828, 5.597, -14.892], [0.343, 5.581, -14.848], [-3.782, 8.586, -14.791], [-1.829, 7.14, -14.12], [-3.882, 4.145, -14.045], [2.358, 4.196, -13.991], [0.341, 1.207, -13.894], [-4.87, 7.034, -13.107], [1.249, 7.164, -13.114], [-0.748, 4.084, -13.09], [-2.634, 10.116, -13.089], [-2.669, 5.656, -12.261], [-0.821, 8.474, -12.115], [1.643, 2.742, -12.068], [3.508, 5.43, -11.873], [-1.08, 1.923, -11.494], [-4.91, 5.187, -11.29], [0.381, 5.755, -11.193], [-4.102, 10.445, -9.557], [-2.057, 8.686, -9.558], [-6.204, 8.881, -9.413], [-4.179, 4.374, -9.111], [0.123, 4.658, -9.046], [-1.927, 3.075, -9.238], [-4.125, 11.749, -7.352], [-4.165, 5.911, -7.227], [-6.235, 7.26, -7.337], [0.016, 6.052, -7.119], [-2.12, 7.283, -7.306], [2.152, 7.276, -7.266], [-4.154, 4.557, -5.193], [-2.077, 8.88, -5.193], [-4.154, 10.478, -5.193], [-6.231, 8.88, -5.193], [0.0, 4.557, -5.193], [-2.077, 2.96, -5.193], [-4.154, 5.92, -3.116], [-2.077, 7.283, -3.116], [-8.308, 5.92, -3.116], [-6.231, 7.283, -3.116], [0.0, 5.92, -3.116], [2.077, 7.283, -3.116], [-4.154, 4.557, -1.038], [-2.077, 8.88, -1.038], [-4.154, 10.478, -1.038], [-6.231, 8.88, -1.038], [0.0, 4.557, -1.038], [-2.077, 2.96, -1.038], [-4.154, 5.92, 1.038], [-2.077, 7.283, 1.038], [-8.308, 5.92, 1.038], [-6.231, 7.283, 1.038], [0.0, 5.92, 1.038], [2.077, 7.283, 1.038], [-4.154, 4.557, 3.116], [-2.077, 8.88, 3.116], [-4.154, 10.478, 3.116], [-6.231, 8.88, 3.116], [0.0, 4.557, 3.116], [-2.077, 2.96, 3.116], [-4.154, 5.92, 5.193], [-2.077, 7.283, 5.193], [-8.308, 5.92, 5.193], [-6.231, 7.283, 5.193], [0.0, 5.92, 5.193], [2.077, 7.283, 5.193], [0.022, 4.542, 7.206], [-4.223, 10.413, 7.242], [-4.126, 4.631, 7.321], [-2.053, 8.965, 7.217], [-2.116, 3.001, 7.214], [-6.265, 8.776, 7.359], [0.012, 5.961, 9.217], [-4.257, 11.714, 9.34], [-2.021, 7.422, 9.294], [-6.218, 7.008, 9.355], [-3.986, 5.9, 9.527], [2.203, 7.454, 9.41], [-0.967, 3.847, 10.804], [1.372, 6.299, 11.661], [-4.949, 10.846, 11.647], [-3.21, 4.938, 11.709], [-1.513, 8.356, 11.722], [-6.605, 7.712, 11.81], [-6.226, 5.033, 13.071], [-4.091, 7.961, 13.092], [-1.993, 2.139, 13.147], [0.01, 4.976, 13.213], [-4.118, 3.603, 13.803], [-0.029, 0.478, 13.818], [-2.124, 6.406, 13.826], [2.237, 3.657, 13.841], [-5.12, 6.458, 14.916], [-3.078, 9.457, 14.926], [1.128, 6.492, 14.966], [-0.995, 3.52, 14.985], [-7.116, 7.91, 15.594], [-0.909, 7.901, 15.603], [-2.99, 4.938, 15.668], [-5.029, 10.874, 15.706], [-3.099, 7.251, 16.32], [-5.188, 4.286, 16.322], [1.072, 4.29, 16.329], [-1.002, 1.332, 16.34], [-5.114, 8.692, 17.137], [-7.182, 5.744, 17.142], [-3.045, 2.766, 17.133], [-0.962, 5.734, 17.13], [-4.076, 5.732, 18.145], [0.088, 2.771, 18.142], [-1.991, 8.687, 18.141], [2.162, 5.729, 18.161], [-2.072, 4.299, 18.952], [-6.225, 7.266, 18.962], [0.005, 7.259, 18.955], [-4.144, 10.222, 18.961], [-6.077, 4.938, 19.559], [-1.922, 1.977, 19.557], [-3.998, 7.899, 19.558], [0.154, 4.935, 19.555], [-4.073, 3.504, 20.376], [0.084, 0.547, 20.385], [-1.997, 6.461, 20.374], [2.162, 3.51, 20.383], [-5.109, 6.467, 21.39], [-0.952, 3.502, 21.39], [-3.034, 9.429, 21.394], [1.122, 6.459, 21.389], [-2.967, 4.938, 22.205], [-7.106, 7.897, 22.216], [-0.889, 7.899, 22.201], [-5.035, 10.856, 22.219], [-5.188, 4.305, 22.801], [-1.032, 1.336, 22.812], [-3.111, 7.266, 22.792], [1.048, 4.296, 22.812], [-3.038, 2.765, 23.61], [-7.193, 5.742, 23.632], [-0.959, 5.72, 23.612], [-5.101, 8.698, 23.645]]}}], "notes_on_the_results": {"notes": ["in cell 1 the two interfaces together are rich in the semiconductor's anions, as the search could choose among a face's endings and add atoms; a real contact with fewer to draw on could have another barrier", "at electron barriers under 0.17 eV the Fermi level is inside r²SCAN's own conduction band, whose electrons may hold the barrier up", "in its cell the two crystals have mixed, so the interface isn't abrupt: the barrier there is that of the mixed layer found, and not of the contact's own crystal and face, and the interface energy includes the heat of that reaction, as far as this thin cell and short search let it go", "the search could add or remove atoms at the chemical potentials given, as if from a reservoir, and the interface energy includes what that gained; had the two crystals been their only source, with pure elements left over or the alloy's proportions shifted, the same cells would give 1.64 J/m², or less if those elements reacted in turn", "the calculated gap is 0.2 to 0.4 eV narrower than the measured one"]}, "run_times": ["structure search with the learned potential PET-MAD, 3 runs (109 to 149 atoms): 571 to 1,760 s each on 16 vCPUs (AMD EPYC).", "r²SCAN relaxation in our DFT code (149 atoms): 189 s on 16 vCPUs (AMD EPYC).", "r²SCAN single point in our DFT code (149 atoms): 289 s on 60 vCPUs (AMD EPYC)."]}